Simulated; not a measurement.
{"formula": "Mn2FeGa", "space_group": "Fm-3m", "property": "altermagnetism and spin splitting", "method": {"name": "r²SCAN", "program": "dft", "known_error": "Its classing of a given order agreed with a second analysis for all 137 antiferromagnets in our tests, so it is as sure as the calculated order and structure."}, "notes": ["The remaining notes are on the crystal's structure and ground state.", "r²SCAN puts the magnetic metals Cr, Fe and Co too low in energy beside many of their compounds, so one that has been made can seem unstable, most of all where that element is among its competing phases.", "A non-collinear magnetic order, of which none was calculated, may be lower.", "r²SCAN can give a metal moments that are too large, or that the real one lacks, and can choose the wrong order.", "r²SCAN's large moments on Mn made several metals' volumes over 5% too large in our tests."], "caution": "The crystal's structure or ground state is in some doubt; see the notes after the results.", "values": {"is_altermagnet": false, "largest_spin_moment_within_a_sphere_μB": 3.39}, "structure": {"cell": {"a": 5.959}, "sites": [["Mn", "8c", 0.25, 0.25, 0.25], ["Fe", "4a", 0, 0, 0], ["Ga", "4b", 0.5, 0.5, 0.5]], "relaxed_in": "r²SCAN", "starting_structure": "a calculated one from the Alexandria database"}, "ground_state": {"method": "r²SCAN", "program": "dft", "energy_above_hull_meV_per_atom": 63, "magnetic_order": "antiferromagnetic"}, "notes_on_the_results": {"notes": ["In the calculated order, spins are opposed in half of the Fe–Mn pairs at 2.58 Å and in 1/3 of the Mn–Mn pairs at 2.98 Å. The real crystal's pattern can be another.", "It isn't an altermagnet, since a translation takes one spin's atoms to the other's, which makes the two spins' bands the same at every k-point. None of the orders that were searched is one.", "The remaining notes are on the crystal's structure and ground state.", "In its magnetic order, a distortion strains the crystal by up to 1.0% and shifts atoms by up to 0.01 Å, which is averaged out in the structure that is given."]}}